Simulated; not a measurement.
{"fragment": "Al(CH3CH(CH2)CH3)2(CH2CHCH2)", "formula": "AlC11H23", "abbreviations": {"CH3CH(CH2)CH3": "isobutyl, C4H9"}, "face": "IrAl(110)", "about": "Part of a network of reactions for the thermal atomic layer deposition of IrAl on itself. The slab was cut from the crystal at rev-vdW-DF2's lattice (a = 3.006 Å), and is 6.5 Å thick, with its lowest 50% of atoms held and Al and Ir outermost. In rev-vdW-DF2 it had the lowest surface energy, by only 1 to 3%, of 8 endings of 5 low-index faces that aren't polar, each in its smallest cell, at chemical potentials midway between those of the film's equilibria with its two neighbouring solids. In rev-vdW-DF2's tests of this slab with Cl, CO and an adatom, a finer k-mesh than the energies' moved an energy of adsorption by up to 0.04 eV (2.2%), a wider cell (where the site was the same) by 0.02 eV (1.0%), and more held layers by 0.08 eV (4.1%), where the percentages are of those energies' mean size.", "method": "Plane-wave PAW DFT. rev-vdW-DF2 made the structures and vibrations, from starts that learned potentials proposed, and r²SCAN+rVV10, optB88-vdW and RPBE are single points on those structures. optB88-vdW is close kin to rev-vdW-DF2, so their agreement shows little, and RPBE has no dispersion, so it binds large fragments too weakly. A star marks what is adsorbed. Each fragment is alone in its cell on a clean face, where a film that grows is crowded and rough. Energies are electronic, with no zero-point energy unless they say so. The slab is Al56Ir56, with its lowest 56 atoms held, in a cell of 1.79 nm² by 25 Å, with a dipole correction. Its k-mesh is 2×2 shifted for structures and 2×2 shifted for energies, which are extrapolated from a Gaussian smearing of 0.2 eV. Each energy had a search for lower electronic states. rev-vdW-DF2's also tested for a magnet, and the other methods have spin only where it found one. Free molecules and solids were relaxed in rev-vdW-DF2 too, in cells and meshes of their own, and each method has one cutoff for them and the slab. Atoms count as bonded within 1.22 times the sum of their covalent radii plus 0.1 Å, and hollows of different stacking aren't told apart. Wavenumbers are with the slab held still, so by the reduced mass the stretch of a bond to one of its atoms is too low, by up to about half where that atom is much the lighter.", "search": "The learned potential PET-MAD relaxed 112 starts, which were made by docking it at random sites. It then tried 96 changes to the lowest. Another learned potential relaxed 144 more starts. DFT relaxed 5 of the proposed structures.", "known_errors": ["Against 9 binding energies of H, O and small molecules on Ru, Rh and Ir, derived from measurements, the mean absolute error was 0.33 eV (29% of the mean size) in rev-vdW-DF2, 0.49 (43%) in r²SCAN+rVV10, 0.33 (29%) in optB88-vdW and 0.29 (25%) in RPBE. In rev-vdW-DF2, all of them were too strong. RPBE's error is mostly that of NH₃ and two alkanes, which it binds too weakly or not at all. In rev-vdW-DF2, 7 differences between them of over 0.2 eV (0.61 on average) were 25% off, and 100% had the right sign. So rev-vdW-DF2 missed our pass mark (0.2 eV and 25%, with differences under 50% off and 85% right in sign). Trends between faces are barely tested. No measured case had a halogen, a precursor or a large ligand, or was on Mo or a compound.", "In all 26 whole reactions that were checked against tabulated enthalpies (of metal halides, carbonyls and RuO₄), all four methods put the way from the gaseous precursor to the film too far uphill, by a mean 1.6 to 1.9 eV a molecule (47% to 57% of the mean size). Their spread doesn't show this error, and how it's shared among the steps is unknown.", "A random 75 early fragments were searched again, about three times as hard and from another seed. In rev-vdW-DF2 that found a state over 0.1 eV lower (3% of a mean formation energy) in 6 of them, by at most 0.8 eV. The larger ones among them had had about 50 to 65 starts on PET-MAD, where later ones have 112."], "first_starts_that_became_something_else_on_PET-MAD": {"Al(CH3CH(CH2)CH3)2* + CH2CHCH2*": 25, "Al(CH3CH(CH2)CH3)(CH2CHCH2)* + CH3CH(CH2)CH3*": 6, "Al(CH3CH(CH2)CH3)2* + CH2CCH2* + H*": 2, "Al(CH3CH(CH2)CH3)2* + CH2CHCH* + H*": 1}, "adsorption_energy_eV": {"reaction": "Al(CH3CH(CH2)CH3)2(CH2CHCH2)(g) → Al(CH3CH(CH2)CH3)2(CH2CHCH2)*", "rev-vdW-DF2": -2.84, "r²SCAN+rVV10": -3.27, "optB88-vdW": -2.78, "RPBE": -0.46, "range": "2.81 eV, 120% of their mean size (0.49 eV without RPBE)", "signs": "agree"}, "formation_energy_eV": {"reaction": "Al(solid) + 11 CH4(g) → Al(CH3CH(CH2)CH3)2(CH2CHCH2)* + 10.5 H2(g)", "rev-vdW-DF2": 5.64, "r²SCAN+rVV10": 6.18, "optB88-vdW": 5.46, "RPBE": 9.67, "range": "4.21 eV, 62% of their mean size (0.72 eV without RPBE)", "signs": "agree"}, "desorption": {"about": "Whole, by detailed balance with an ideal gas, assuming that every collision sticks with no barrier, on 15 sites a nm². It may react sooner. The adsorbate's atoms vibrate harmonically on a rigid slab, with imaginary modes and those under 50 cm⁻¹ raised to that, which understates the entropy of what is loosely bound.", "°C": [200, 300, 400], "rev-vdW-DF2_zero_point_change_on_adsorbing_eV": -0.11, "free_energy_of_adsorption_at_10_Pa_eV": {"rev-vdW-DF2": [-1.32, -0.98, -0.64], "r²SCAN+rVV10": [-1.74, -1.4, -1.07], "optB88-vdW": [-1.26, -0.92, -0.58]}, "log10_rate_constant_per_s": {"rev-vdW-DF2": [-10.2, -4.8, -1.1], "r²SCAN+rVV10": [-14.8, -8.6, -4.3], "optB88-vdW": [-9.6, -4.3, -0.7], "range": [5.2, 4.3, 3.6]}, "unbound_at_this_structure_or_too_weakly_bound_for_a_rate_in": ["RPBE"]}, "in_rev-vdW-DF2": {"bonded": "Al to 1 Al and 1 Ir; C to 1 Al; C to 1 Ir (×2)", "bonds_to_the_slab_Å": {"Al1–Ir(s)": [2.54], "Al1–Al(s)": [2.83], "C28–Al(s)": [2.26], "C31–Ir(s)": [2.21], "C33–Ir(s)": [2.22]}, "own_bonds_Å": {"Al1–C2": 2.03, "C2–C5": 1.52, "C5–H6": 1.17, "C5–C7": 1.53, "C5–C11": 1.52, "Al1–C15": 2.01, "C15–C18": 1.52, "C18–H19": 1.18, "C18–C20": 1.52, "C18–C24": 1.52, "Al1–C28": 2.23, "C28–C31": 1.5, "C31–C33": 1.43}, "bader_charge_e": -0.12, "bader_charges_e": {"Al1": 2.17, "C2": -0.61, "C5": 0.06, "C7": 0.02, "C11": 0.01, "C15": -0.61, "C18": 0.05, "C20": 0.01, "C24": 0.02, "C28": -0.73, "C31": -0.1, "C33": -0.17}, "work_function_eV": {"clean": 5.18, "with_it": 4.61}, "d_band_centre_of_the_bonded_atoms_when_clean_eV": -1.7, "largest_move_of_a_slab_atom_Å": 0.26, "wavenumbers_cm-1": "46 54 71 76 89 108 120 126 131 136 164 180 197 212 229 240 242 247 275 282 311 332 351 375 382 386 432 444 453 496 506 577 591 621 644 801 804 806 870 877 886 931 935 939 940 946 967 982 990 993 1026 1037 1045 1084 1101 1120 1136 1137 1149 1156 1193 1209 1211 1239 1248 1327 1337 1341 1355 1358 1375 1378 1386 1418 1422 1424 1427 1427 1436 1440 1443 1447 2016 2178 2858 2876 2885 2902 2905 2906 2916 2926 2928 2935 2964 2967 2968 2976 2981 2984 2986 2988 3021 3026 3045", "poses_and_their_eV_above_it_on_the_structures_mesh": [["Al to 1 Al and 1 Ir; C to 1 Al; C to 1 Ir (×2)", 0.0], ["Al to 1 Al and 1 Ir; C to 1 Al; C to 1 Ir (×2)", 0.25]], "structure_Å": "Al1 0.00 0.00 2.28; C2 1.28 1.20 3.31; H3 1.15 0.88 4.36; H4 0.94 2.25 3.27; C5 2.76 1.16 2.99; H6 2.87 1.28 1.83; C7 3.56 2.33 3.57; H8 3.55 2.29 4.67; H9 4.60 2.32 3.22; H10 3.11 3.30 3.27; C11 3.40 -0.18 3.34; H12 2.87 -1.02 2.86; H13 4.46 -0.23 3.04; H14 3.34 -0.34 4.43; C15 -0.48 -1.63 3.35; H16 -0.61 -1.28 4.40; H17 0.43 -2.27 3.36; C18 -1.69 -2.45 2.95; H19 -1.81 -2.36 1.78; C20 -1.53 -3.95 3.21; H21 -2.40 -4.52 2.84; H22 -1.44 -4.13 4.29; H23 -0.62 -4.35 2.73; C24 -3.01 -1.95 3.52; H25 -3.02 -2.08 4.61; H26 -3.17 -0.88 3.31; H27 -3.86 -2.51 3.10; C28 -1.83 1.27 2.41; H29 -1.58 1.09 3.47; H30 -2.92 1.06 2.35; C31 -1.55 2.69 2.03; H32 -0.55 3.04 2.31; C33 -2.54 3.73 1.98; H34 -3.56 3.46 2.28; H35 -2.25 4.73 2.30; Al(s) -1.89 0.57 0.25; Ir(s) 0.54 -0.29 -0.19; Ir(s) -1.94 3.19 -0.09"}, "doubts": ["Some of these results are doubtful; see the notes after them."], "notes_on_the_results": {"doubts": ["It has a pose 0.27 eV lower in rev-vdW-DF2 that counts as broken, though its Al–C distance is only 2.77 Å, so its energy depends on where a bond is taken to end.", "In DFT 2 of its 5 starts didn't stay whole, and the lowest of those became Al(CH3CH(CH2)CH3)2* + CH2CHCH2*, so this minimum may be a high and short-lived one, whose energy is no guide to how strongly the face binds it."]}, "run_times": ["a search for a fragment's poses with the learned potential PET-MAD (147 atoms): 1,188 s on 16 vCPUs (AMD EPYC).", "relaxations with a learned potential, and not DFT (147 atoms): 41 s on one shared H100.", "rev-vdW-DF2 relaxation of a slab, 6 runs (112 to 147 atoms): 81 to 696 s each on 16 vCPUs (AMD EPYC, Intel Xeon).", "rev-vdW-DF2 single point on a slab, with a search for lower electronic states, 3 runs (112 to 147 atoms): 57 to 543 s each on 16 vCPUs (AMD EPYC).", "r²SCAN+rVV10 single point on a slab, with a search for lower electronic states, 2 runs (112 to 147 atoms): 245 to 269 s each on 16 vCPUs (AMD EPYC, Intel Xeon).", "optB88-vdW single point on a slab, with a search for lower electronic states, 2 runs (112 to 147 atoms): 75 to 88 s each on 16 vCPUs (AMD EPYC, Intel Xeon).", "RPBE single point on a slab, with a search for lower electronic states, 2 runs (112 to 147 atoms): 50 to 87 s each on 16 vCPUs (AMD EPYC, Intel Xeon).", "rev-vdW-DF2 force constants of an adsorbate by finite differences in the DFT code, 6 runs (147 atoms): 1,225 to 2,365 s each on 16 vCPUs (AMD EPYC, Intel Xeon)."]}